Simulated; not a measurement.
{"formula": "Ca5Ga2As6", "space_group": "Pbam", "property": "point defect", "of": {"defect": "P on As's site", "site": ["As", "4h", 0.1561, 0.0976, 0.5]}, "method": {"name": "r²SCAN supercell at one k-point, searched from several starting structures in PBEsol, corrected for its size, and set against HSE06's band edges", "program": "VASP 6.6.1, with our DFT code for the band edges and the permittivity, and pydefect 0.10.1 for the correction"}, "notes": ["Charges from +2 to −2 were calculated, in a supercell of 78 atoms whose images lie 11.4 Å apart. There, at one mean-value k-point, away from Γ, VASP relaxed 18 defect structures with PBEsol, and then, with r²SCAN, the best at each charge that the defect held. A relaxation stops, often at its first step in the second functional, once it is predicted to gain under 4 meV more in the first or 8 meV in the second, and that gain is counted. One that runs out of steps may have up to 50 meV left. The size correction (after Kumagai and Oba) uses a static permittivity of 15.6 to 19.2 by axis, from our DFT code's perturbation theory with r²SCAN. That functional gives this crystal a direct gap of only 0.39 eV, so the permittivity is a rough one, from a coarse k-mesh that avoids the points of high symmetry. Of three sites it is on the one that is lowest at a charge of 0, by 0.01 and 0.04 eV in PBEsol. Its other charges were started only there, and on another site its levels may differ.", "An electron that might trap itself beside it wasn't sought. Only the nearest neighbours are listed, so longer bonds may be left out."], "caution": "Some of these results are doubtful; see the notes after them.", "structure": {"cell": {"a": 11.38, "b": 13.171, "c": 4.144}, "sites": [["Ca", "2a", 0, 0, 0], ["Ca", "4g", 0.0888, 0.2518, 0], ["Ca", "4g", 0.175, 0.5145, 0], ["Ga", "4h", 0.1723, 0.7121, 0.5], ["As", "4g", 0.1613, 0.8185, 0], ["As", "4h", 0.019, 0.407, 0.5], ["As", "4h", 0.1561, 0.0976, 0.5]], "relaxed_in": "r²SCAN", "starting_structure": "a measured one from the Crystallography Open Database"}, "values": {"stable_charges": null, "transition_levels": null, "formation_energy_with_fermi_level_at_valence_band_top_eV": null, "formation_energy_with_fermi_level_in_mid_gap_eV": null}, "ground_state": {"method": "r²SCAN", "program": "our DFT code", "energy_above_hull_meV_per_atom": 0, "magnetic_order": "none"}, "notes_on_the_results": {"notes": ["The band edges are HSE06's, by our DFT code, 0.7 eV apart. Aligned by the mean electrostatic potential, HSE06's valence-band top lies 0.17 eV below r²SCAN's, and its conduction-band bottom 0.15 eV above r²SCAN's, whose gap is 0.37 eV with the supercell's settings. Unless it is said below, a deep level stays put while those edges move, so its depth changes by that edge's shift.", "The defect's levels aren't settled, since the search for a trapped hole found only one that is spread over many atoms, whose depth this method can't give.", "What follows is what came out all the same, and none of it is settled. The states that are counted give no level in the gap.", "At a charge of 0, it has 1 Ga at 2.39 Å and 2 Ca at 2.96 Å, where As had 1 Ga at 2.47 Å and 2 Ca at 3.00 Å.", "Formation energy, not settled: 0.04 eV with the Fermi level in mid-gap (0.04 eV at the valence-band top and 0.04 eV at the conduction-band bottom), under the conditions of growth that favour the defect most, with chemical potentials, counted from the elements at 0 K, of −0.36 eV for P and −0.35 eV for As, in equilibrium with solid Ca₅Ga₂P₆ (structure by analogy).", "The remaining notes are on the crystal's structure and ground state.", "In r²SCAN, a gap as narrow as this crystal's is often half the real one, or less."], "on_the_method": {"known_error": "This sort of defect wasn't checked systematically, but donors' levels deeper than 0.1 eV were 0.4 eV from measured ones on average, and anion vacancies' 0.6 eV; formation energies were 0.5 eV off for Schottky and Frenkel pairs, nearly all in halides, and a like calculation of neutral oxygen vacancies was 0.8 eV off."}}, "run_times": {"this_property": ["Our DFT code, r²SCAN single point (26 atoms, 20 k-points): 24 s on 4 vCPUs (AMD EPYC).", "Our DFT code, HSE06 single point with band energies (26 atoms, 24 k-points, bands at 2 k-points): 5.7 min on 32 vCPUs (AMD EPYC).", "Our DFT code, r²SCAN single point with band energies (26 atoms, 32 k-points, bands at 4 k-points): 29 s on 4 vCPUs (AMD EPYC).", "Our DFT code, r²SCAN DFPT permittivity and Born charges with their ground state (26 atoms, 12 k-points): 6.8 min on 16 vCPUs (AMD EPYC).", "Our DFT code, r²SCAN DFPT Γ-point phonons with their ground state (26 atoms, 12 k-points): 34 min on 16 vCPUs (AMD EPYC).", "pydefect, finite-size charge corrections, 15 runs: 2 to 3 s each on 4 vCPUs (AMD EPYC), summing to 37 s.", "Its runs, timed or not, include those on the perfect crystal, and any on an element, but not those behind its hull of competing phases."]}}